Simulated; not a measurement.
{"formula": "CuPt2RhO6", "space_group": "Cmmm", "property": "plasma frequency and Fermi velocity", "method": {"name": "r²SCAN+U (U = 3 eV on Cu)", "program": "The DFT code and BoltzTraP2 26.3.1", "known_error": "In our tests on 28 metals, its plasma frequencies missed the measured ones by 13% in the median and were mostly too high, most of all in the magnets Fe and FeSn, at 1.7 and 2.6 times the measured."}, "notes": ["BoltzTraP2 interpolated the bands from 300 irreducible k-points. The sums over the Fermi surface are at 300 K, without spin–orbit coupling. The plasma frequency is Drude's, unscreened. All electrons are taken to have one mean free path λ, which isn't calculated. Correlations that make electrons heavier are left out.", "These figures depend on the U, and this method can leave a real Mott insulator metallic.", "These are the figures of the magnetic order that is given, and can change much with that order.", "The remaining notes are on the crystal's structure and ground state.", "The magnetic orders were compared without spin–orbit coupling, which is strong on Rh, and can change which is lowest.", "r²SCAN+U can choose the wrong magnetic order, or give one to a crystal that really has none."], "caution": "The crystal's structure or ground state is in some doubt; see the notes after the results.", "values": {"plasma_frequency_eV": 2.16, "rms_fermi_velocity_1e5_m_per_s": 2.3, "resistivity_times_mean_free_path_1e-16_ohm_m2": 29.9, "lowest_plasma_frequency_eV": 1.15, "highest_plasma_frequency_eV": 3.23, "resistivity_times_mean_free_path_along_best_axis_1e-16_ohm_m2": 17.6, "resistivity_times_mean_free_path_along_worst_axis_1e-16_ohm_m2": 57.5, "spin_polarisation_of_current_percent": -13}, "structure": {"cell": {"a": 7.116, "b": 10.037, "c": 3.109}, "sites": [["Cu", "2a", 0, 0, 0], ["Pt", "4f", 0.25, 0.25, 0.5], ["Rh", "2b", 0.5, 0, 0], ["O", "4j", 0, 0.1449, 0.5], ["O", "8p", 0.2002, 0.3699, 0]], "relaxed_in": "r²SCAN+U (U = 3 eV on Cu)", "starting_structure": "a calculated one from the Open Quantum Materials Database"}, "ground_state": {"method": "r²SCAN+U", "program": "dft", "energy_above_hull_meV_per_atom": 81, "magnetic_order": "ferromagnetic", "kind_of_order_is_decided_in_this_method": false}, "notes_on_the_results": {"notes": ["The plasma frequency is 3.23 eV along c, 1.51 along a and 1.15 along b, with a root mean square of 2.16.", "The resistivity times λ is 17.6 × 10⁻¹⁶ Ω m² along c, 38.2 along a and 57.5 along b, with a harmonic mean of 29.9.", "The mean plasma frequency is 1.43 eV for the majority spin and 1.62 eV for the minority spin, which add in squares. In these sums the two spins have 0.03 and 0.35 states per eV and atom, with root-mean-square velocities of 5.72 and 1.79 × 10⁵ m/s. With one relaxation time, the current's spin polarisation is 13%, in favour of the minority spin.", "The remaining notes are on the crystal's structure and ground state.", "The magnetic order is undecided, since the lowest states are too close to rank with confidence.", "The crystal comes out as a metal with its U, which suits insulators: a U favours moments, and an order of charges or orbitals that would open a gap can be missed."]}, "run_times": {"this_property": ["r²SCAN+U single point with band energies, 3 runs (10 atoms, 768 k-points, spin-polarised): from 15 s (bands at 120 k-points) to 22 s (bands at 320 k-points) on 16 vCPUs (AMD EPYC), summing to 57 s.", "BoltzTraP2, band interpolation and Boltzmann transport, 2 runs (10 atoms, 4 bands): 3 s (120 irreducible k-points) and 3 s (300 irreducible k-points) on 4 vCPUs (AMD EPYC).", "Together these used 16 vCPU-minutes."]}}